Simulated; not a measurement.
{"formula": "LaHIBr", "space_group": "R3m", "property": "band gap", "method": {"name": "HSE06, without phonons or spin–orbit coupling, but for the values that name the coupling", "program": "dft"}, "notes": ["HSE06's band edges were sought on its k-mesh, at points where the ground state's bands lie at or near their edges, and where its own levels pointed to a narrower gap. So a place that symmetry doesn't fix is usually taken from those bands, and is only rough.", "The change that spin–orbit coupling makes to the gap is from HSE06 made self-consistent with it.", "Coordinates of k are in the reciprocal axes of the conventional cell."], "structure": {"cell": {"a": 4.158, "c": 22.18}, "sites": [["La", "3a", 0, 0, 0], ["H", "3a", 0, 0, 0.3348], ["I", "3a", 0, 0, 0.7662], ["Br", "3a", 0, 0, 0.5803]], "relaxed_in": "r²SCAN+rVV10", "starting_structure": "a calculated one from the Alexandria database"}, "values": {"band_gap_eV": 4.33, "gap_type": "indirect", "valence_top_at": "near k = (0.01, 0.07, 1.37)", "conduction_bottom_at": "zone-boundary point k = (0, 0, 1.5)", "least_direct_gap_eV": 4.4, "least_direct_gap_at": "near k = (0, 0.05, 1.41)", "band_gap_with_spin_orbit_eV": 4.08, "least_direct_gap_with_spin_orbit_eV": 4.16}, "ground_state": {"method": "r²SCAN+rVV10", "program": "dft", "energy_above_hull_meV_per_atom": 3, "band_gap_eV": 3.64, "band_gap_with_spin_orbit_eV": 3.43, "magnetic_order": "none"}, "notes_on_the_results": {"notes": ["At their nearest, the two edges' k-points lie 0.13 Å⁻¹ apart."], "on_the_method": {"known_error": "In our tests on ten ionic halides to which it gave 4 to 6 eV, HSE06 was 1.1 to 2.6 eV narrower than the measured band gap."}}, "run_times": {"this_property": ["HSE06 single point with band energies, 2 runs (4 atoms): 6 s (32 k-points, bands at 3 k-points) and 13 s (49 k-points, bands at 6 k-points) on 16 vCPUs.", "HSE06+SOC single point with band energies (4 atoms, 32 k-points, bands at 3 k-points): 31 s on 16 vCPUs (AMD EPYC).", "Together these used 13 vCPU-minutes."]}}